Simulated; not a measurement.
{"formula": "SiSeS", "space_group": "Ima2", "property": "dielectric response", "method": {"name": "r²SCAN perturbation theory for the field, and r²SCAN+rVV10 finite displacements for the vibrations, at 0 K", "program": "dft", "known_error": "In our tests against measurements, in r²SCAN, electronic permittivities of main-group and closed-shell compounds were typically 4% too high (65 crystals), and static ones under 20 were 4% off (85, mostly measured at room temperature)."}, "notes": ["The indices and the reflectance, at normal incidence, hold well below the gap and above the vibrations, and the polarisability is by Clausius and Mossotti's relation. A single permittivity is a mean over directions, and the single index and the reflectance follow from the mean electronic permittivity. The principal indices are listed lowest first, and the birefringence is their spread.", "Tensors have x along a and y in the plane of a and b, and a Born tensor is that of the atom at its site's listed position, with a row for each direction of the field.", "The listed frequencies are harmonic, at Γ and transverse, with each degenerate set given once. Stability away from Γ wasn't calculated.", "The static permittivity is for a cell that keeps its shape, so it leaves out any part from a piezoelectric strain.", "The remaining notes are on the crystal's structure and ground state.", "The gap in r²SCAN+rVV10 is typically 20 to 30% too narrow, by our tests."], "caution": "Some of these results are doubtful; see the notes after them.", "values": {"static_permittivity": 5.46, "electronic_permittivity": 4.28, "ionic_permittivity": 1.18, "refractive_index": 2.07, "principal_refractive_indices": [1.912, 1.972, 2.301], "birefringence": 0.389, "reflectance_below_the_gap": 0.121, "electronic_polarisability_Å3_per_formula_unit": 9.89, "static_permittivity_tensor": [[8.29, 0, 0], [0, 4.18, 0], [0, 0, 3.91]], "electronic_permittivity_tensor": [[5.29, 0, 0], [0, 3.89, 0], [0, 0, 3.65]], "born_charges_e": [{"site": "Si", "mean": 2.36, "tensor": [[4.26, 0.16, 0], [0.23, 1.45, 0], [0, 0, 1.37]]}, {"site": "Se", "mean": -1.04, "tensor": [[-1.91, 0, 0], [0, -0.65, -0.3], [0, -0.21, -0.56]]}, {"site": "S", "mean": -1.32, "tensor": [[-2.35, 0, 0], [0, -0.8, 0.47], [0, 0.39, -0.81]]}], "infrared_active_frequencies_cm-1": [63, 103, 152, 152, 152, 271, 320, 360, 447, 497, 541, 586], "permittivity_that_each_adds": [0.0, 0.0, 0.0, 0.01, 0.01, 0.0, 0.0, 0.29, 0.71, 0.07, 0.07, 0.01], "other_optical_frequencies_cm-1": [132, 277, 414], "highest_polar_longitudinal_frequency_cm-1": 589}, "structure": {"cell": {"a": 5.67, "b": 9.736, "c": 5.747}, "sites": [["Si", "4a", 0, 0, 0], ["Se", "4b", 0.25, 0.1278, 0.2209], ["S", "4b", 0.25, 0.6118, 0.2947]], "relaxed_in": "r²SCAN+rVV10", "starting_structure": "a calculated one from the Open Quantum Materials Database"}, "ground_state": {"method": "r²SCAN+rVV10", "program": "dft", "energy_above_hull_meV_per_atom": 18, "magnetic_order": "none"}, "notes_on_the_results": {"notes": ["Of the 1.18 that the ions add to the mean permittivity, 0.71 comes from the vibration at 447 cm⁻¹ (kinetic energy 64% Si and 35% S) and 0.29 from that at 360 cm⁻¹ (80% Si and 16% Se). The polar vibrations' mean frequency, weighted by what each adds and taken over inverse squares, is 426 cm⁻¹. That leaves out those under 360 cm⁻¹, which together add only 0.03.", "The lowest optical vibration's kinetic energy is 58% Se and 40% S, and the highest one's 70% Si and 30% S.", "The stiffness against its softest strain is too small, or too uncertain, to tell whether the structure is mechanically stable."]}, "run_times": {"this_property": ["r²SCAN+rVV10 finite-difference Γ-point phonons with their ground state (6 atoms, 5×5×5 k-mesh): 38 s on 16 vCPUs (AMD EPYC).", "r²SCAN DFPT permittivity and Born charges with their ground state (6 atoms, 5×5×5 k-mesh, further k-points of its own for the field's response): 11 s on 16 vCPUs (AMD EPYC).", "Together these used 13 vCPU-minutes."]}}